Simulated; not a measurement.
{"formula": "RbCoOs2O8", "space_group": "C2/m", "property": "Mössbauer parameters", "of": {"nucleus": "189Os"}, "method": {"name": "r²SCAN", "program": "dft", "known_error": "In our tests its isomer shifts missed 5 measured ones by 0.18 mm/s on average, of a range of 5.3."}, "notes": ["The parameters are for atoms at rest. They are calculated with harder PAW data than usual. Velocities are for the γ ray of 36.2 keV. They are calculated without the U, on the structure and in the magnetic order that r²SCAN+U gave.", "The hyperfine field rests on the calculated magnetic order, leaves out its orbital and dipolar parts, which can be as large, and isn't given as a value. It has hardly been tested at this nucleus, and may be several times off.", "The isomer shift is against a source of ¹⁸⁹Ir, from the density at the nucleus by a straight line that is fitted to the measured shifts of 5 sites. So few sites, none of them in an alloy, make the known error itself unsure, and three of them are complex ions, which we calculated in salts of our own choice. We haven't compared this nucleus's calculated couplings with measured ones.", "Spin–orbit coupling is left out, which can move the gradients at and beside Os. In our tests it moved some heavy elements' by next to nothing, and Bi's in Bi₂Se₃ by over half.", "The remaining notes are on the crystal's structure and ground state.", "The magnetic orders were compared without spin–orbit coupling, which is strong on Os, and can change which is lowest.", "r²SCAN+U can choose the wrong magnetic order, or give one to a crystal that really has none."], "caution": "Some of these results are doubtful; see the notes after them.", "values": {"sites": {"Os": {"isomer_shift_mm_per_s": -1.96, "quadrupole_coupling_mm_per_s": null, "contact_hyperfine_field_T": null}}}, "structure": {"cell": {"a": 8.315, "b": 5.865, "c": 8.195, "beta": 96.24}, "sites": [["Rb", "2a", 0, 0, 0], ["Co", "2c", 0, 0, 0.5], ["Os", "4i", 0.3904, 0, 0.7028], ["O", "4i", 0.2433, 0, 0.5303], ["O", "4i", 0.3251, 0, 0.898], ["O", "8j", -0.0008, 0.2439, 0.3159]], "relaxed_in": "r²SCAN+U (U = 2.3 eV on Co)", "starting_structure": "a calculated one from the Alexandria database"}, "ground_state": {"method": "r²SCAN+U", "program": "dft", "energy_above_hull_meV_per_atom": 116, "magnetic_order": "antiferromagnetic"}, "notes_on_the_results": {"notes": ["At Os the quadrupole coupling comes out as 5.95 mm/s in size. That isn't given as a value, since a coarser mesh of k-points changes it by 2.29 mm/s.", "At Os the calculation gives a contact hyperfine field of size 39.3 T.", "The remaining notes are on the crystal's structure and ground state.", "The electrons with a U may settle in several states, and this is the lowest that a search found in this cell.", "The crystal comes out as a metal with its U, which suits insulators: a U favours moments, and an order of charges or orbitals that would open a gap can be missed."]}, "run_times": {"this_property": ["r²SCAN single point (24 atoms, 24 k-points, spin-polarised): 1.9 min on 4 vCPUs (Intel Xeon).", "r²SCAN single point (24 atoms, 252 k-points, spin-polarised): 78 s on 16 vCPUs (AMD EPYC).", "r²SCAN single point with electric field gradients, 2 runs (24 atoms, spin-polarised, 800 eV cutoff): 8.2 min (252 k-points) and 21 min (484 k-points) on 16 vCPUs (Intel Xeon).", "Together these used 8.2 vCPU-hours."]}}